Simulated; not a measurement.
{"formula": "Ag2HfS3", "space_group": "C2/m", "property": "electric field gradients and quadrupole couplings", "method": {"name": "r²SCAN", "program": "dft", "known_error": "In our tests on 74 crystals, 83 quadrupole couplings of various elements lay typically 10% from the measured ones, and within 25% four times in five, though small ones can be far off."}, "notes": ["The gradients are for atoms at rest. Vzz is the tensor's principal value of largest size. A coupling is the size of eQVzz/h, for the isotope's tabulated quadrupole moment Q (Stone, IAEA, INDC(NDS)-0833, 2021). A site's number counts its element's sites in the structure's order.", "Spin–orbit coupling is left out, which can move the gradients at and beside Hf. In our tests it moved some heavy elements' by next to nothing, and Bi's in Bi₂Se₃ by over half.", "The remaining notes are on the crystal's structure and ground state.", "r²SCAN puts Cu's and Ag's filled d levels too high, so such a compound's gap is typically 0.6 to 1.1 eV too narrow, and can close."], "caution": "Some of these results are doubtful; see the notes after them.", "structure": {"cell": {"a": 6.581, "b": 11.407, "c": 6.738, "beta": 109.05}, "sites": [["Ag", "2a", 0, 0, 0], ["Ag", "2d", 0, 0.5, 0.5], ["Ag", "4g", 0, 0.3459, 0], ["Hf", "4h", 0, 0.1697, 0.5], ["S", "4i", 0.2122, 0, 0.7308], ["S", "8j", 0.2417, 0.1819, 0.2705]], "relaxed_in": "r²SCAN", "starting_structure": "a calculated one from the Alexandria database"}, "values": {"sites": {"Ag1": {"Vzz_1e21_V_per_m2": -7.77, "asymmetry": 0.12}, "Ag2": {"Vzz_1e21_V_per_m2": 2.42, "asymmetry": 0.24}, "Ag3": {"Vzz_1e21_V_per_m2": 3.44, "asymmetry": 0.65}, "Hf": {"Vzz_1e21_V_per_m2": -2.51, "asymmetry": 0.91, "isotope": "177Hf", "quadrupole_coupling_size_MHz": 205, "highest_NQR_line_MHz": 39.9}, "S1": {"Vzz_1e21_V_per_m2": -1.64, "asymmetry": 0.53, "Vzz_axis": "along b", "isotope": "33S", "quadrupole_coupling_size_MHz": 2.76, "highest_NQR_line_MHz": 1.44}, "S2": {"Vzz_1e21_V_per_m2": 1.96, "asymmetry": 0.41, "Vzz_axis": "towards a neighbouring Ag", "isotope": "33S", "quadrupole_coupling_size_MHz": 3.29, "highest_NQR_line_MHz": 1.69}}}, "ground_state": {"method": "r²SCAN", "program": "dft", "energy_above_hull_meV_per_atom": 58, "magnetic_order": "none"}, "notes_on_the_results": {"notes": ["By Löwdin's projections, S1's p orbital along the axis of Vzz holds 1.62 electrons, and the two across it 1.63 each on average; S2's p orbital along the axis of Vzz holds 1.62 electrons, and the two across it 1.61 each on average. These counts move charge from anions to cations, so they compare only between sites with like neighbours, and to about 0.03 electron. In our tests an imbalance of under 0.2 electron followed the gradient poorly.", "Where the asymmetry is near 1, Vzz's sign and axis say little.", "The remaining notes are on the crystal's structure and ground state.", "Another structure of this formula, a measured one (COD 1509813) in space group Cmce, lies 51 meV per atom below the crystal."]}, "run_times": {"this_property": ["r²SCAN single point with electric field gradients (12 atoms, 180 k-points): 29 s on 4 vCPUs (Intel Xeon).", "r²SCAN single point (12 atoms, 180 k-points): 33 s on 4 vCPUs (AMD EPYC).", "Together these used 4.1 vCPU-minutes."]}}